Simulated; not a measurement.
{"formula": "LiZr5P6", "space_group": "C2/m", "property": "Bader charges", "method": {"name": "r²SCAN, with Bader's analysis of the density", "program": "our DFT code", "known_error": "In our tests on over 100 crystals, our DFT code's and VASP's mean charges of an element differed by 0.01 e in the median, and by about 0.3 e at most, in perchlorates, where our DFT code's match a calculation with all the electrons."}, "notes": ["A Bader charge is not an oxidation state: in a salt it's usually smaller, and in an alloy it also counts how the atoms share the space.", "Our own script averages the atoms' charges, and gives any maximum of the density on a bond between two like atoms of a non-metal or metalloid to those atoms.", "Electrons between the atoms, as in an electride, count as an atom's unless the density has a maximum there."], "structure": {"cell": {"a": 6.477, "b": 11.205, "c": 6.479, "beta": 109.54}, "sites": [["Li", "2a", 0, 0, 0], ["Zr", "2d", 0, 0.5, 0.5], ["Zr", "4g", 0, 0.3345, 0], ["Zr", "4h", 0, 0.164, 0.5], ["P", "4i", 0.2484, 0, 0.7532], ["P", "8j", 0.2487, 0.1657, 0.2494]], "relaxed_in": "r²SCAN", "starting_structure": "a calculated one from the Alexandria database"}, "values": {"mean_charges_e": {"Li": 0.89, "Zr": 1.81, "P": -1.66}, "mean_basin_volumes_Å3": {"Li": 3.5, "Zr": 13.5, "P": 25.1}}, "ground_state": {"method": "r²SCAN", "program": "our DFT code", "energy_above_hull_meV_per_atom": 0, "magnetic_order": "none"}, "run_times": {"this_property": ["Our DFT code, r²SCAN single point with Bader charges (12 atoms, 8×8×8 k-mesh): 20 s on 16 vCPUs (Intel Xeon)."]}}